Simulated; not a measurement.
{"formula": "C6H4Cl3N", "space_group": "P2_1", "property": "refractive index and optical absorption", "method": {"name": "r²SCAN+rVV10 by independent particles, moved to HSE06's gap, without excitons, local fields, phonons or spin–orbit coupling", "program": "dft", "known_error": "In our tests on three crystals of molecules or rare-gas atoms the refractive index was 6 to 9% too high, partly because their relaxed cells are denser than the measured ones."}, "notes": ["Local fields, which are strong in a molecule or a molecular ion, would lower the index most along its bonds, and can halve the birefringence.", "The onsets rest on HSE06's gap, which is too narrow in such crystals, and leave out excitons, which lower a real edge and so take back much of that error, or reverse it. In our two tests, that gap lay 0.3 and 0.4 eV above the measured edge of absorption.", "Coordinates of k are in the reciprocal axes of the conventional cell.", "The remaining notes are on the crystal's structure and ground state.", "In a crystal of molecules, the gap in r²SCAN+rVV10 was typically 35 to 45% narrower than by G₀W₀ in our tests."], "structure": {"cell": {"a": 13.029, "b": 3.741, "c": 15.671, "beta": 111.34}, "sites": [["C", "2a", 0.1096, 0, 0.4194], ["C", "2a", 0.1352, 0.9508, 0.5126], ["C", "2a", 0.1467, 0.7455, 0.0163], ["C", "2a", 0.1782, 0.8035, 0.1098], ["C", "2a", 0.1839, 0.1589, 0.3864], ["C", "2a", 0.2187, 0.8398, 0.9733], ["C", "2a", 0.2367, 0.0675, 0.5726], ["C", "2a", 0.2799, 0.9517, 0.16], ["C", "2a", 0.2848, 0.2693, 0.4484], ["C", "2a", 0.3151, 0.234, 0.5437], ["C", "2a", 0.3221, 0.996, 0.02], ["C", "2a", 0.3495, 0.0442, 0.1145], ["H", "2a", 0.0681, 0.6254, 0.977], ["H", "2a", 0.0785, 0.8214, 0.5387], ["H", "2a", 0.1638, 0.1961, 0.3137], ["H", "2a", 0.3052, 0.9947, 0.2331], ["H", "2a", 0.3568, 0.1205, 0.9083], ["H", "2a", 0.4206, 0.3807, 0.6694], ["H", "2a", 0.452, 0.2662, 0.0073], ["H", "2a", 0.4557, 0.5267, 0.5815], ["N", "2a", 0.3938, 0.0793, 0.9764], ["N", "2a", 0.4159, 0.3395, 0.6044], ["Cl", "2a", 0.0166, 0.3547, 0.6571], ["Cl", "2a", 0.0888, 0.6853, 0.1644], ["Cl", "2a", 0.1802, 0.7574, 0.8572], ["Cl", "2a", 0.2693, 0.0006, 0.6891], ["Cl", "2a", 0.3798, 0.4576, 0.4075], ["Cl", "2a", 0.4778, 0.2242, 0.1772]], "relaxed_in": "r²SCAN+rVV10", "starting_structure": "a measured one from the Crystallography Open Database"}, "values": {"refractive_index_at_long_wavelengths": 1.85, "electronic_permittivity": 3.41, "refractive_index_at_589_nm": 1.9, "refractive_index_at_589_nm_by_polarisation": {"along b": 1.66, "at 5° from a": 2.0, "nearly perpendicular to the ab plane": 2.02}, "birefringence_at_long_wavelengths": 0.314, "birefringence_at_589_nm": 0.355, "abbe_number": 21, "onset_of_direct_absorption_at_1_per_μm_eV": 4.25, "onset_above_band_gap_eV": 0.14, "onset_of_direct_absorption_at_10_per_μm_eV": 4.45, "direct_absorption_at_589_nm_per_μm": 0, "efficiency_of_an_ideal_solar_cell_0.5_μm_thick_by_direct_absorption_percent": 0.0}, "ground_state": {"method": "r²SCAN+rVV10", "program": "dft", "energy_above_hull_meV_per_atom": 221, "magnetic_order": "none"}, "notes_on_the_results": {"notes": ["Every transition is moved up by 0.80 eV, which makes the least direct gap 4.24 eV, as in HSE06. The band gap in HSE06 is 4.11 eV, and without phonons nothing is absorbed between the two.", "The transition across r²SCAN+rVV10's least direct gap, at the zone-boundary point k = (0.5, 0.5, 0), is weak: its Kane energy 2|p|²/m is 0.05 eV, as a mean over polarisations. Several states lie at each end, and the Kane energy is summed over those at one end. The first transition at that point whose mean Kane energy is 1 eV or more lies 0.24 eV higher.", "Some polarisation reaches 1 per μm at 4.24 eV, and at 4.43 eV all of them do, a spread of 0.18 eV. The first polarisation lies at 33° from a and the last along b, 90° apart. In between, the strongest absorption falls back to 1.7 per μm, at 4.35 eV.", "Up to 11 eV, the mean ε₂, smoothed by 0.1 eV, has 6 peaks, of which the lowest in energy and the most prominent are 3.9 at 4.6 eV, 4.4 at 5.1 eV, 5.4 at 5.6 eV and 2.8 at 6.1 eV."]}, "run_times": {"this_property": ["HSE06 single point with band energies (56 atoms, 15 k-points, bands at 7 k-points): 34 s on 32 vCPUs (AMD EPYC).", "r²SCAN+rVV10 single point with independent-particle optics (56 atoms, 24 k-points, 12-point k-mesh for the optics, 265 bands, k·p interpolation between the k-points): 43 s on 16 vCPUs (Intel Xeon).", "r²SCAN+rVV10 single point with independent-particle optics (56 atoms, 24 k-points, 1 k-point for the optics, 85 empty bands): 40 s on 16 vCPUs (Intel Xeon).", "Together these used 40 vCPU-minutes."]}}